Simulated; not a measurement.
{"formula": "LaP", "space_group": "Fm-3m", "property": "point defect", "of": {"defect": "interstitial Li"}, "method": {"name": "r²SCAN+rVV10 supercell at one k-point, searched from several starting structures in PBEsol, corrected for its size, and set against HSE06's band edges", "program": "VASP 6.6.1, with our DFT code for the band edges and the permittivity, and pydefect 0.10.1 for the correction", "known_error": "This sort of defect wasn't checked systematically, but donors' levels deeper than 0.1 eV were 0.4 eV from measured ones on average, and anion vacancies' 0.6 eV; formation energies were 0.5 eV off for Schottky and Frenkel pairs, nearly all in halides, and a like calculation of neutral oxygen vacancies was 0.8 eV off; those tests had no host whose gap r²SCAN closes."}, "caution": "Some of these results are doubtful; see the notes after them.", "values": {"host_band_gap_eV": 0.13, "stable_charges": [1, 0], "transition_levels": [{"charges": "+1/0", "above_valence_band_eV": 0.12, "below_conduction_band_eV": 0.0, "kind": "shallow donor"}], "formation_energy_with_fermi_level_at_valence_band_top_eV": {"+1": -0.4, "0": -0.27}, "formation_energy_with_fermi_level_in_mid_gap_eV": -0.33, "growth_for_these_energies": {"favours_the_defect": "most", "chemical_potentials_from_elements_at_0_K_eV": {"Li": -0.02}, "in_equilibrium_with": ["solid LiLa₂P₂ from our own calculations"]}}, "structure": {"cell": {"a": 6.05}, "sites": [["La", "4a", 0, 0, 0], ["P", "4b", 0.5, 0.5, 0.5]], "relaxed_in": "r²SCAN+rVV10", "starting_structure": "a measured one from the Crystallography Open Database"}, "ground_state": {"method": "r²SCAN+rVV10", "program": "our DFT code", "energy_above_hull_meV_per_atom": 0, "magnetic_order": "none"}, "notes_on_the_results": {"notes": ["Its formation energy is below zero at every Fermi level, so either the crystal takes up this defect in bulk, or a competing phase that would limit it isn't listed.", "Charges from +1 to −1 were calculated, in a supercell of 54 atoms whose images lie 12.8 Å apart. There, at one mean-value k-point, away from Γ, VASP relaxed four defect structures with PBEsol, and then, with r²SCAN+rVV10, the best at each charge that the defect held. A relaxation stops, often at its first step in the second functional, once it is predicted to gain under 4 meV more in the first or 8 meV in the second, and that gain is counted. One that runs out of steps may have up to 50 meV left. The size correction (after Kumagai and Oba) uses a static permittivity of 58. Across a direct gap of only 0.32 eV that permittivity may be too large, and so the correction too small. It may also be unconverged.", "Aligned by the mean electrostatic potential, HSE06's valence-band top lies 0.11 eV below r²SCAN+rVV10's, and its conduction-band bottom 0.03 eV below r²SCAN+rVV10's, whose gap is 0.05 eV with the supercell's settings. Since its bands meet or nearly do, r²SCAN+rVV10's edges needn't be the same states as HSE06's, so whatever rests on them is rough. Unless it is said below, a deep level stays put while those edges move, so its depth changes by that edge's shift.", "The level (+1/0) is shallow: no deeper state of its electron was found by a search that began in PBEsol, and a hydrogen-like model with a calculated band mass of 0.16 free-electron masses binds it by under 0.01 eV.", "At a charge of +1, it has 4 P at 2.53 Å and 4 La at 2.79 Å.", "From its element at 0 K, whatever else that would form, it costs 0.02 eV less.", "Much of the conduction-band bottom lies on La, whose 4f levels r²SCAN+rVV10 misplaces, so the defect's levels are less sure than usual.", "With so narrow a gap in r²SCAN the bands are far from parabolic, so the band mass is rough, and so is a shallow level's depth. Only the nearest neighbours are listed, so longer bonds may be left out.", "The remaining notes are on the crystal's structure and ground state.", "The ground state's bands, in r²SCAN+rVV10, touch or overlap only slightly, and that functional can close a real gap."]}, "run_times": {"this_property": ["Our DFT code, r²SCAN single point, 2 runs (2 atoms): 4 s (6×6×6 k-mesh) and 7 s (16×16×16 k-mesh) on 4 vCPUs (AMD EPYC).", "Our DFT code, r²SCAN single point with band energies, 4 runs (2 atoms): from 4 s (9×9×9 k-mesh, bands at 3 k-points) to 6 s (9×9×9 k-mesh, bands at 132 k-points) on 4 vCPUs (AMD EPYC), summing to 20 s.", "Our DFT code, HSE06 single point with band energies, 4 runs (2 atoms, 7×7×7 k-mesh): from 13 s (bands at 2 k-points) to 34 s (bands at 6 k-points) on 16 vCPUs (AMD EPYC), summing to 84 s.", "Our DFT code, r²SCAN DFPT Γ-point phonons, permittivity and Born charges with their ground state (2 atoms, 9×9×9 k-mesh, 14×14×14 k-mesh for the density and further k-points of its own for the field's response): 19 s on 4 vCPUs (AMD EPYC).", "pydefect, finite-size charge corrections, 4 runs: 2 to 3 s each on 4 vCPUs (Intel Xeon), summing to 9 s.", "Its runs, timed or not, include those on the perfect crystal, and any on an element, but not those behind its hull of competing phases."]}}